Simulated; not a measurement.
{"title": "Infrared bands before and after a step. Co-reactant's ligand exchange, on amorphous HfO₂ with 6.7 OH per nm²: first HfCl₄ binds at O–H and loses Cl as HCl; and in this step H₂O replaces the grafted group's Cl with OH, releasing HCl", "sort": "co-reactant's ligand exchange", "process": "Steps of this sort occur in a co-reactant's half-cycle of atomic layer deposition. These molecules and this surface are one of many combinations that were calculated for comparison, and need not be a working process.", "equation": "O–HfCl₃* + H₂O → O–HfCl₂(OH)* + HCl", "notation": "A star marks what is bound to the surface. The atoms before a grafted atom count the surface's hydrogens that its ligands have taken, and it may be bonded to more.", "surface": "amorphous HfO₂ with 6.7 OH per nm², carrying the product of O–H* + HfCl₄ → O–HfCl₃* + HCl. Its Hf atom is bonded to one O and one OH of the face's own", "molecules": ["HfCl₄, hafnium tetrachloride", "H₂O, water", "HCl, hydrogen chloride"], "series": [{"series": "on several surfaces: first HfCl₄ binds at X–H and loses Cl as HCl; and in this step H₂O replaces the grafted group's Cl with OH, releasing HCl", "what_changes": "the surface", "here": "amorphous HfO₂ with 6.7 OH per nm²"}, {"series": "on amorphous HfO₂ with 6.7 OH per nm²: first MCl₄ binds at O–H and loses Cl as HCl; and in this step H₂O replaces the grafted group's Cl with OH, releasing HCl", "what_changes": "the central atom M", "here": "Hf"}, {"series": "on amorphous HfO₂ with 6.7 OH per nm²: first HfL₄ binds at O–H and loses L as HL; and in this step H₂O replaces the grafted group's L with OH, releasing HL", "what_changes": "the ligand L", "here": "Cl"}], "method": {"structures": "The slab was cut from a glass that the learned potential PET-MAD-S 1.6 quenched from the melt, and that r²SCAN+rVV10 relaxed to zero stress. Its lower part is held, and carries three split water molecules. That potential placed the water, and annealed the slab, and r²SCAN+rVV10 then chose among several forms. This is one patch of 1.2 nm² of one glass, whose sites differ from each other and from other patches'. A learned potential (or in a few steps a rule) proposed the step's product, and r²SCAN+rVV10 in our DFT code relaxed it and the surface before the step. Lower forms may exist. The periodic cell is 11.05 by 10.82 Å at 92°, with about 10 Å of vacuum along z. For this record each method relaxed all but the 49 held atoms again, in that same cell, by our quasi-Newton optimiser on VASP's forces, to 0.015 eV/Å unless a doubt says otherwise.", "dft": "Plane-wave PAW DFT in VASP 6.6.1, with a cutoff of 520 eV, the Γ point alone, Gaussian smearing of 0.01 eV, a dipole correction, and no spin unless a note says so. A value is r²SCAN+rVV10's unless it names another method.", "vibrations": "Each method's force constants are from central differences of its forces, at ±0.03 Å, or ±0.015 Å for an H on C, N, O, F or another H. Only the atoms whose positions are listed move: the added and the reacting groups, some other groups whose bond to H the step stretches, shortens or turns, and some of the atoms that hold them. The others are held in place, and atoms that a translation of the slab relates share their constants.", "bands": "A band gathers nearby modes with one assignment, and gives their summed intensity and their mean wavenumber, weighted by the intensities of r²SCAN+rVV10's modes. Another method's modes, and those with every moving H replaced by D, are matched by overlap, and left out where that is poor. Modes under 300 cm⁻¹ aren't given, nor the slab's own, nor most that are dark because like groups move out of phase. A band's coupling is the kinetic energy that the held neighbours would have as free masses, as a share of its own. It's stated from 4%, where the band is less sure, and the band is left out from 8%, or from 30% for a ligand's own motion. Some that are given still lie among the slab's own phonons, and would mix with them.", "assignments": "Our code makes the assignments, by each bond's share of the potential energy and the bends' kinetic energies. Shares are rough for bends, and for bonds in a ring or a bridge, so a name with a share under half is unsure too. “On” lists a group's bonded neighbours, and a dash says nothing of a bond's order. Symmetric and antisymmetric compare a bridge's bonds to like atoms, and otherwise the like bonds of the atom that is named first. A skeletal bend changes the directions of the named atom's bonds to heavy atoms. Its share is scaled down above 1100 cm⁻¹, where such motion is mostly recoil. A group is called hydrogen-bonded if its H points towards a C, N, O or F within 2.2 Å, and weakly so within 2.6 Å. Those limits are 2.3 and 2.9 Å for a heavier chalcogen or halogen, and 1.8 and 2.05 Å for a hydride. A force constant is the Cartesian one between the bond's two atoms, along the bond, and not a valence one.", "intensities": "An intensity is the usual double-harmonic one, per mole of cells, for only the named directions of the field. The normal one is from the slope of the whole cell's dipole, so it includes the slab's screening, and is that for a field in the vacuum. That slope is found from the forces in fields of ±0.1 V/Å in PBEsol, and otherwise from the displacements. The in-plane one sums both directions, from PBEsol's Born charges by perturbation theory, with no dipole correction. These are rough on so few k-points, and what their sum misses zero by is taken off the slab's own heavy atoms. ", "anharmonicity": "“With anharmonicity” is an estimate for stretches of H, which takes each bond as a Morse oscillator whose exponent is from DFT's forces at ±0.06 Å, with one exponent for all of a carbon's H. It's rough for hydrogen-bonded groups."}, "known_errors": ["Against 27 measured bands of groups on oxides and nitrides, mostly as powders or films, r²SCAN+rVV10's wavenumbers (with anharmonicity for stretches of H, and otherwise harmonic) are a median 1.5% off, or 27 cm⁻¹, with 11 too high. 25 are within 6%, and the worst is 9% off. Of 24 differences of 20 cm⁻¹ or more between like bands, 19 have the right sign, and their median error is 60%. 2 more measured bands couldn't be matched with a calculated one. 1 hadn't finished, and couldn't turn the verdict. That missed our marks, which were a median of 2.5%, nine in ten within 6%, four signs in five, and differences to 50%.", "Intensities weren't checked on surfaces. In 21 measured bands of 8 small gases, r²SCAN+rVV10's are a median 18% off, and lie between 0.7 and 1.6 times the measured ones, which are themselves unsure by 10 to 20%.", "The former's intensities of over 10 km/mol changed by a median of under 1% (at most 87%).", "The former's intensities of over 10 km/mol changed by a median 3% (at most 25%).", "Wavenumbers are unscaled, and are for this one structure at rest, with its periodic images moving in phase. Overtones, Fermi resonances, line widths, temperature, other conformers and sites, and coupling to groups that are held are all left out."], "before_the_step": {"moving_atoms": "Hf₃H₃O₄Cl₃", "modes_given": "13 of 39", "bands": [{"assignment": "O–H stretch of weakly hydrogen-bonded OH on two Hf", "at": "O100", "modes": 1, "harmonic_per_cm": {"r²SCAN+rVV10": 3732, "rev-vdW-DF2": 3605, "PBEsol": 3612}, "with_anharmonicity_per_cm": 3538, "harmonic_with_D_per_cm": 2715, "bond_Å": {"r²SCAN+rVV10": 0.965, "rev-vdW-DF2": 0.976, "PBEsol": 0.976}, "force_constant_eV_per_Å2": 47.4, "hydrogen_bond": "2.46 Å from H to O"}, {"assignment": "O–H stretch of weakly hydrogen-bonded OH on two Hf", "at": "O77", "modes": 1, "harmonic_per_cm": {"r²SCAN+rVV10": 3674, "rev-vdW-DF2": 3527, "PBEsol": 3469}, "with_anharmonicity_per_cm": 3469, "harmonic_with_D_per_cm": 2676, "bond_Å": {"r²SCAN+rVV10": 0.968, "rev-vdW-DF2": 0.979, "PBEsol": 0.984}, "force_constant_eV_per_Å2": 46.4, "hydrogen_bond": "2.56 Å from H to Cl"}, {"assignment": "O–H stretch of hydrogen-bonded OH on two Hf", "at": "O70", "modes": 1, "harmonic_per_cm": {"r²SCAN+rVV10": 2540, "rev-vdW-DF2": 2468, "PBEsol": 2242}, "harmonic_with_D_per_cm": 1857, "bond_Å": {"r²SCAN+rVV10": 1.028, "rev-vdW-DF2": 1.039, "PBEsol": 1.057}, "force_constant_eV_per_Å2": 22.9, "hydrogen_bond": "1.45 Å from H to O"}, {"assignment": "bend of OH on two Hf", "at": "O70", "modes": 1, "harmonic_per_cm": {"r²SCAN+rVV10": 1320, "rev-vdW-DF2": 1282, "PBEsol": 1299}, "harmonic_with_D_per_cm": 955}, {"assignment": "bend of OH on two Hf", "at": "O70", "modes": 1, "harmonic_per_cm": {"r²SCAN+rVV10": 926, "rev-vdW-DF2": 905, "PBEsol": 958}, "harmonic_with_D_per_cm": 668, "normal_intensity_km_per_mol": {"r²SCAN+rVV10": 0.1, "rev-vdW-DF2": 0.2, "PBEsol": 0.3}}, {"assignment": "bend of OH on two Hf", "at": "O100", "modes": 1, "harmonic_per_cm": {"r²SCAN+rVV10": 881, "rev-vdW-DF2": 863, "PBEsol": 868}, "harmonic_with_D_per_cm": 676}, {"assignment": "bend of OH on two Hf", "at": "O77", "share_percent": 77, "mixed_with": "antisymmetric Hf–O stretch of O on two Hf (17%)", "modes": 1, "harmonic_per_cm": {"r²SCAN+rVV10": 813, "rev-vdW-DF2": 800, "PBEsol": 812}}, {"assignment": "antisymmetric Hf–O stretch of O on two Hf", "at": "O103", "share_percent": 79, "modes": 1, "harmonic_per_cm": {"r²SCAN+rVV10": 805, "rev-vdW-DF2": 782, "PBEsol": 788}, "harmonic_with_D_per_cm": 808, "bond_Å": {"r²SCAN+rVV10": 1.904, "rev-vdW-DF2": 1.914, "PBEsol": 1.908}, "force_constant_eV_per_Å2": 24.0}, {"assignment": "antisymmetric Hf–O stretch of OH on two Hf", "at": "O70", "share_percent": 60, "mixed_with": "bend of OH on two Hf (34%)", "coupling_percent": 5, "modes": 1, "harmonic_per_cm": {"r²SCAN+rVV10": 621, "rev-vdW-DF2": 604, "PBEsol": 611}, "bond_Å": {"r²SCAN+rVV10": 2.086, "rev-vdW-DF2": 2.093, "PBEsol": 2.08}, "force_constant_eV_per_Å2": 7.4}, {"assignment": "bend of OH on two Hf", "at": "O77", "share_percent": 73, "mixed_with": "antisymmetric Hf–O stretch of OH on two Hf (24%)", "modes": 1, "harmonic_per_cm": {"r²SCAN+rVV10": 604, "rev-vdW-DF2": 587, "PBEsol": 589}, "normal_intensity_km_per_mol": {"r²SCAN+rVV10": 0.6, "rev-vdW-DF2": 0.2, "PBEsol": 1.7}}, {"assignment": "antisymmetric Hf–O stretch of OH on two Hf", "at": "O100", "modes": 1, "harmonic_per_cm": {"r²SCAN+rVV10": 514, "rev-vdW-DF2": 500, "PBEsol": 514}, "bond_Å": {"r²SCAN+rVV10": 2.122, "rev-vdW-DF2": 2.134, "PBEsol": 2.115}, "force_constant_eV_per_Å2": 8.2}, {"assignment": "Hf–Cl stretch of Cl on Hf", "at": "Cl106", "share_percent": 46, "mixed_with": "antisymmetric Hf–O stretch of OH on two Hf (27%)", "coupling_percent": 9, "modes": 2, "harmonic_per_cm": {"r²SCAN+rVV10": 372, "rev-vdW-DF2": 363, "PBEsol": 369}, "range_per_cm": [367, 374], "harmonic_with_D_per_cm": 357, "bond_Å": {"r²SCAN+rVV10": 2.351, "rev-vdW-DF2": 2.358, "PBEsol": 2.345}, "force_constant_eV_per_Å2": 13.4}], "strongest_left_out_for_their_coupling": ["Hf–O stretch of OH on two Hf", "symmetric Hf–O stretch of OH on two Hf", "Hf–O stretch of O on two Hf"], "agreement": "rev-vdW-DF2's wavenumbers lie a mean 2.7% below r²SCAN+rVV10's, and it agrees on the order of 11 of 11 pairs of bands 20 to 200 cm⁻¹ apart. PBEsol's wavenumbers lie a mean 2.3% below r²SCAN+rVV10's, and it agrees on the order of 11 of 11 pairs of bands 20 to 200 cm⁻¹ apart.", "positions_Å": "Hf55 4.15 4.70 15.54; O70 5.80 5.41 14.54; Hf71 7.48 6.63 14.14; O77 6.27 10.88 15.55; O100 6.60 7.71 15.75; H101 6.01 8.43 15.52; H102 5.72 4.97 13.62; O103 4.93 5.44 17.27; H104 6.16 10.30 16.32; Hf105 6.22 6.75 17.61; Cl106 6.98 6.68 19.83; Cl107 8.15 5.51 16.70; Cl108 4.81 8.74 17.84"}, "after_the_step": {"moving_atoms": "Hf₃H₄O₅Cl₂", "modes_given": "21 of 42", "bands": [{"assignment": "O–H stretch of OH on two Hf", "at": "O100", "modes": 1, "harmonic_per_cm": {"r²SCAN+rVV10": 3848, "rev-vdW-DF2": 3717, "PBEsol": 3748}, "with_anharmonicity_per_cm": 3663, "harmonic_with_D_per_cm": 2802, "bond_Å": {"r²SCAN+rVV10": 0.959, "rev-vdW-DF2": 0.97, "PBEsol": 0.969}, "force_constant_eV_per_Å2": 50.7}, {"assignment": "O–H stretch of OH on two Hf", "at": "O109", "modes": 1, "harmonic_per_cm": {"r²SCAN+rVV10": 3711, "rev-vdW-DF2": 3576, "PBEsol": 3593}, "with_anharmonicity_per_cm": 3520, "harmonic_with_D_per_cm": 2701, "bond_Å": {"r²SCAN+rVV10": 0.968, "rev-vdW-DF2": 0.979, "PBEsol": 0.979}, "force_constant_eV_per_Å2": 47.2}, {"assignment": "O–H stretch of hydrogen-bonded OH on two Hf", "at": "O77", "modes": 1, "harmonic_per_cm": {"r²SCAN+rVV10": 3601, "rev-vdW-DF2": 3381, "PBEsol": 3307}, "with_anharmonicity_per_cm": 3392, "harmonic_with_D_per_cm": 2621, "bond_Å": {"r²SCAN+rVV10": 0.973, "rev-vdW-DF2": 0.988, "PBEsol": 0.994}, "force_constant_eV_per_Å2": 44.2, "hydrogen_bond": "2.05 Å from H to O"}, {"assignment": "O–H stretch of hydrogen-bonded OH on two Hf", "at": "O70", "modes": 1, "harmonic_per_cm": {"r²SCAN+rVV10": 2587, "rev-vdW-DF2": 2503, "PBEsol": 2286}, "harmonic_with_D_per_cm": 1890, "bond_Å": {"r²SCAN+rVV10": 1.024, "rev-vdW-DF2": 1.036, "PBEsol": 1.054}, "force_constant_eV_per_Å2": 23.6, "hydrogen_bond": "1.45 Å from H to O"}, {"assignment": "bend of OH on two Hf", "at": "O70", "modes": 1, "harmonic_per_cm": {"r²SCAN+rVV10": 1299, "rev-vdW-DF2": 1266, "PBEsol": 1281}, "harmonic_with_D_per_cm": 940}, {"assignment": "bend of OH on two Hf", "at": "O70", "modes": 1, "harmonic_per_cm": {"r²SCAN+rVV10": 933, "rev-vdW-DF2": 908, "PBEsol": 958}, "harmonic_with_D_per_cm": 672, "normal_intensity_km_per_mol": {"r²SCAN+rVV10": 0.0, "rev-vdW-DF2": 0.1, "PBEsol": 0.1}}, {"assignment": "bend of OH on two Hf", "at": "O77", "modes": 1, "harmonic_per_cm": {"r²SCAN+rVV10": 876, "rev-vdW-DF2": 906, "PBEsol": 934}, "harmonic_with_D_per_cm": 658}, {"assignment": "bend of OH on two Hf", "at": "O109", "modes": 1, "harmonic_per_cm": {"r²SCAN+rVV10": 808, "rev-vdW-DF2": 799}}, {"assignment": "antisymmetric Hf–O stretch of O on two Hf", "at": "O103", "modes": 1, "harmonic_per_cm": {"r²SCAN+rVV10": 796, "rev-vdW-DF2": 778, "PBEsol": 785}, "harmonic_with_D_per_cm": 792, "bond_Å": {"r²SCAN+rVV10": 1.906, "rev-vdW-DF2": 1.915, "PBEsol": 1.907}, "force_constant_eV_per_Å2": 23.9}, {"assignment": "bend of OH on two Hf", "at": "O77 O100 O109", "modes": 2, "harmonic_per_cm": {"r²SCAN+rVV10": 746, "rev-vdW-DF2": 739, "PBEsol": 717}, "range_per_cm": [719, 748], "by_field_per_cm": {"normal": 741, "in_plane": 747}}, {"assignment": "antisymmetric Hf–O stretch of OH on two Hf", "at": "O70", "share_percent": 78, "coupling_percent": 7, "modes": 1, "harmonic_per_cm": {"r²SCAN+rVV10": 609, "rev-vdW-DF2": 594, "PBEsol": 596}, "harmonic_with_D_per_cm": 584, "bond_Å": {"r²SCAN+rVV10": 2.076, "rev-vdW-DF2": 2.086, "PBEsol": 2.075}, "force_constant_eV_per_Å2": 7.7}, {"assignment": "bend of OH on two Hf", "at": "O77 O109", "share_percent": 45, "mixed_with": "Hf–O stretch of OH on two Hf (24%); symmetric Hf–O stretch of OH on two Hf (17%)", "modes": 1, "harmonic_per_cm": {"r²SCAN+rVV10": 579, "rev-vdW-DF2": 585, "PBEsol": 606}}, {"assignment": "Hf–O stretch of OH on two Hf", "at": "O77 O100", "share_percent": 73, "coupling_percent": 4, "modes": 2, "harmonic_per_cm": {"r²SCAN+rVV10": 517, "rev-vdW-DF2": 511, "PBEsol": 517}, "range_per_cm": [495, 522], "by_field_per_cm": {"normal": 495, "in_plane": 519}, "bond_Å": {"r²SCAN+rVV10": 2.099, "rev-vdW-DF2": 2.107, "PBEsol": 2.095}, "force_constant_eV_per_Å2": 9.4}, {"assignment": "antisymmetric Hf–O stretch of OH on two Hf", "at": "O100 O109", "share_percent": 55, "mixed_with": "Hf–O stretch of O on two Hf (19%)", "coupling_percent": 5, "modes": 2, "harmonic_per_cm": {"r²SCAN+rVV10": 434, "rev-vdW-DF2": 420, "PBEsol": 424}, "range_per_cm": [417, 444], "harmonic_with_D_per_cm": 397, "bond_Å": {"r²SCAN+rVV10": 2.148, "rev-vdW-DF2": 2.165, "PBEsol": 2.152}, "force_constant_eV_per_Å2": 6.9}, {"assignment": "bend of OH on two Hf", "at": "O100", "share_percent": 68, "mixed_with": "symmetric Hf–O stretch of OH on two Hf (20%)", "modes": 1, "harmonic_per_cm": {"r²SCAN+rVV10": 380, "rev-vdW-DF2": 379, "PBEsol": 364}, "normal_intensity_km_per_mol": {"r²SCAN+rVV10": 0.5, "rev-vdW-DF2": 0.6, "PBEsol": 2.0}}, {"assignment": "Hf–Cl stretch of Cl on Hf", "at": "Cl107", "share_percent": 64, "mixed_with": "antisymmetric Hf–O stretch of OH on two Hf (21%)", "coupling_percent": 6, "modes": 1, "harmonic_per_cm": {"r²SCAN+rVV10": 355, "rev-vdW-DF2": 349, "PBEsol": 355}, "bond_Å": {"r²SCAN+rVV10": 2.369, "rev-vdW-DF2": 2.373, "PBEsol": 2.359}, "force_constant_eV_per_Å2": 12.3}, {"assignment": "Hf–O stretch of OH on two Hf", "at": "O109", "share_percent": 60, "mixed_with": "Hf–Cl stretch of Cl on Hf (21%)", "coupling_percent": 6, "modes": 1, "harmonic_per_cm": {"r²SCAN+rVV10": 349, "rev-vdW-DF2": 333, "PBEsol": 326}, "harmonic_with_D_per_cm": 346, "bond_Å": {"r²SCAN+rVV10": 2.241, "rev-vdW-DF2": 2.268, "PBEsol": 2.269}, "force_constant_eV_per_Å2": 2.9}, {"assignment": "Hf–Cl stretch of Cl on Hf", "at": "Cl108", "coupling_percent": 16, "modes": 1, "harmonic_per_cm": {"r²SCAN+rVV10": 313, "rev-vdW-DF2": 304, "PBEsol": 304}, "harmonic_with_D_per_cm": 312, "bond_Å": {"r²SCAN+rVV10": 2.427, "rev-vdW-DF2": 2.435, "PBEsol": 2.429}, "force_constant_eV_per_Å2": 8.7}], "strongest_left_out_for_their_coupling": ["antisymmetric Hf–O stretch of OH on two Hf", "symmetric Hf–O stretch of O on two Hf", "skeletal bend at Hf on seven O"], "agreement": "rev-vdW-DF2's wavenumbers lie a mean 2.1% below r²SCAN+rVV10's, and it agrees on the order of 34 of 34 pairs of bands 20 to 200 cm⁻¹ apart. PBEsol's wavenumbers lie a mean 2.1% below r²SCAN+rVV10's, and it agrees on the order of 29 of 30 pairs of bands 20 to 200 cm⁻¹ apart.", "positions_Å": "Hf55 4.16 4.65 15.54; O70 5.83 5.34 14.56; Hf71 7.44 6.68 14.18; O77 6.25 10.78 15.48; O100 7.74 6.49 16.32; H102 5.75 4.91 13.63; O103 5.01 5.43 17.22; H104 6.05 9.88 15.78; Hf105 6.02 7.00 17.36; Cl107 7.27 7.04 19.37; Cl108 4.35 8.67 17.94; O109 5.96 7.86 15.40; H110 8.60 6.33 16.71; H111 5.09 7.99 15.01"}, "difference_spectrum": {"about": "r²SCAN+rVV10's harmonic spectrum of the moving groups alone, after the step less before, for a field along the normal, with Gaussian lines 20 cm⁻¹ wide at half height. These are its largest peaks above 1000 cm⁻¹ that come from the bands given, each as the km/mol of one line of the same height. A band that only shifts makes a loss beside a gain, though one of the two can be too low or too weak to be listed. Gases aren't included. Nor are any groups that were held, whose intensities can change by as much or more, as an adsorbate screens or turns them.", "peaks": [{"per_cm": 3848, "mostly": "O–H stretch of OH on two Hf"}, {"per_cm": 3735, "mostly": "O–H stretch of weakly hydrogen-bonded OH on two Hf"}, {"per_cm": 3711, "mostly": "O–H stretch of OH on two Hf"}, {"per_cm": 3674, "mostly": "O–H stretch of weakly hydrogen-bonded OH on two Hf"}, {"per_cm": 3601, "mostly": "O–H stretch of hydrogen-bonded OH on two Hf"}, {"per_cm": 2587, "mostly": "O–H stretch of hydrogen-bonded OH on two Hf"}, {"per_cm": 2540, "mostly": "O–H stretch of hydrogen-bonded OH on two Hf"}, {"per_cm": 1320, "mostly": "bend of OH on two Hf"}, {"per_cm": 1298, "mostly": "bend of OH on two Hf"}], "held_groups": "By PBEsol's forces in fields of ±0.1 V/Å, and with each bond as a local mode, the held bonds' stretches' summed normal intensity goes from 97 to 203 km/mol for 4 O–H."}, "run_times": ["r²SCAN+rVV10 relaxation in VASP, after a rough warm-up in PBEsol, 2 runs (108 to 109 atoms): 2,072 to 2,229 s each on 32 vCPUs (AMD EPYC, Intel Xeon).", "r²SCAN+rVV10 force constants and dipole derivatives by finite differences in VASP, after a rough warm-up in PBEsol, 11 runs (108 to 109 atoms): 1,839 to 9,997 s each on 32 vCPUs (AMD EPYC, Intel Xeon).", "rev-vdW-DF2 relaxation in VASP, after a rough warm-up in PBEsol, 2 runs (108 to 109 atoms): 2,052 to 3,586 s each on 16 vCPUs (Intel Xeon).", "rev-vdW-DF2 force constants and dipole derivatives by finite differences in VASP, after a rough warm-up in PBEsol, 9 runs (108 to 109 atoms): 1,876 to 9,018 s each on 16 vCPUs (AMD EPYC, Intel Xeon).", "PBEsol relaxation in VASP, after a rough warm-up in PBEsol, 2 runs (108 to 109 atoms): 1,601 to 1,744 s each on 16 vCPUs (Intel Xeon).", "PBEsol force constants and dipole derivatives by finite differences in VASP, after a rough warm-up in PBEsol, 9 runs (108 to 109 atoms): 1,193 to 6,304 s each on 16 vCPUs (AMD EPYC, Intel Xeon).", "PBEsol Born charges by perturbation theory in VASP, after a rough warm-up in PBEsol, 2 runs (108 to 109 atoms): 6,234 to 7,036 s each on 16 vCPUs (AMD EPYC).", "PBEsol forces in two fields along the normal in VASP, after a rough warm-up in PBEsol, 2 runs (108 to 109 atoms): 710 to 714 s each on 16 vCPUs (AMD EPYC, Intel Xeon)."]}